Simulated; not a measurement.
{"formula": "RbAgPdF5", "space_group": "Imma", "property": "Bader charges", "method": {"name": "r²SCAN, with Bader's analysis of the density", "program": "our DFT code", "known_error": "In our tests on over 100 crystals, our DFT code's and VASP's mean charges of an element differed by 0.01 e in the median, and by about 0.3 e at most, in perchlorates, where our DFT code's match a calculation with all the electrons."}, "notes": ["A Bader charge is not an oxidation state: in a salt it's usually smaller, and in an alloy it also counts how the atoms share the space.", "Our own script averages the atoms' charges, and gives any maximum of the density on a bond between two like atoms of a non-metal or metalloid to those atoms.", "Electrons between the atoms, as in an electride, count as an atom's unless the density has a maximum there.", "The remaining notes are on the crystal's structure and ground state.", "Without a U, r²SCAN can turn an insulating oxide or halide with moments into a metal.", "r²SCAN can give a metal moments that are too large, or that the real one lacks, and can choose the wrong order."], "values": {"mean_charges_e": {"Rb": 0.93, "Ag": 1.15, "Pd": 1.22, "F": -0.66}, "mean_basin_volumes_Å3": {"Rb": 26.1, "Ag": 15.8, "Pd": 16.6, "F": 14.7}}, "structure": {"cell": {"a": 6.377, "b": 7.743, "c": 11.015}, "sites": [["Rb", "4e", 0, 0.25, 0.5863], ["Ag", "4a", 0, 0, 0], ["Pd", "4c", 0.25, 0.25, 0.25], ["F", "4e", 0, 0.25, 0.9212], ["F", "16j", 0.2225, 0.0726, 0.3749]], "relaxed_in": "r²SCAN", "starting_structure": "a calculated one, made by putting other elements into a structure from the Materials Project or the Crystallography Open Database and relaxing it with the learned potential PET-OMat"}, "ground_state": {"method": "r²SCAN", "program": "our DFT code", "energy_above_hull_meV_per_atom": 55, "magnetic_order": "ferromagnetic"}, "notes_on_the_results": {"notes": ["The basins leave out 3% of the cell, where the density is under 0.001 electrons per bohr³."]}, "run_times": {"this_property": ["Our DFT code, r²SCAN single point with Bader charges (16 atoms, 384 k-points, spin-polarised): 31 s on 16 vCPUs (AMD EPYC)."]}}